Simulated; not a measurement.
{"formula": "BaHgSe2", "space_group": "Pmc2_1", "property": "relaxed structure and ground state", "method": {"name": "HSEsol", "program": "dft", "in_general": "The crystal is relaxed with density functional theory in a plane-wave PAW code, using HSEsol, a hybrid of PBEsol with a quarter of exact exchange at short range, with spin. DFT starts from a learned potential's guess (PET-MAD or PET-OMat) where that lies near the starting structure, and from the starting structure too where the guess goes far. A few collinear magnetic orders are tried wherever a moment survives, and the relaxation keeps the starting symmetry unless such an order lowers it. All this is at 0 K, for perfectly ordered crystals, without zero-point energy, spin–orbit coupling, a Hubbard U or long-range dispersion forces. Here r²SCAN relaxes each crystal first and searches its magnetic orders. HSEsol then relaxes it again on a coarser k-mesh, and its energy is corrected to the usual mesh by the change that r²SCAN shows between the two. In HSE06, where we tested it, that leaves an error of about 2 meV per atom in an insulator, and up to 20 in a metal. Where both functionals give a crystal no moments and a gap of over 0.15 eV, and r²SCAN shows that the coarser mesh displaces its structure, that is corrected in the same way.", "caveats": ["HSEsol keeps HSE06's screening length, which HSE06's authors chose partly by its agreement with 13 solids' measured band gaps, and this crystal may have been among them."]}, "structure": {"cell": {"a": 4.348, "b": 14.809, "c": 7.569}, "sites": [["Ba", "2a", 0, 0.1009, 0], ["Ba", "2a", 0, 0.3909, 0.3217], ["Hg", "2b", 0.5, 0.1427, 0.5083], ["Hg", "2b", 0.5, 0.3513, 0.8381], ["Se", "2a", 0, 0.2251, 0.6202], ["Se", "2b", 0.5, 0.017, 0.2761], ["Se", "2b", 0.5, 0.2607, 0.1097], ["Se", "2b", 0.5, 0.4703, 0.6121]], "relaxed_in": "HSEsol", "starting_structure": "a measured one from the Crystallography Open Database", "before_relaxation": {"space_group": "Pmc2_1", "cell": {"a": 4.358, "b": 14.881, "c": 7.59}, "sites": [["Ba", "2a", 0, 0.1017, 0], ["Ba", "2a", 0, 0.3917, 0.322], ["Hg", "2b", 0.5, 0.1423, 0.5058], ["Hg", "2b", 0.5, 0.3504, 0.8371], ["Se", "2a", 0, 0.2247, 0.6183], ["Se", "2b", 0.5, 0.0166, 0.2766], ["Se", "2b", 0.5, 0.2608, 0.1106], ["Se", "2b", 0.5, 0.4703, 0.612]]}}, "values": {"volume_Å3_per_atom": 30.46, "density_g_per_cm3": 6.76, "formation_energy_eV_per_atom": -1.346, "band_gap_eV": 1.55, "least_direct_gap_eV": 1.6, "magnetic_order": "none"}, "measured": ["Measured at 153 K: a = 4.358 Å, b = 14.881 Å and c = 7.590 Å (Li et al., Journal of the American Chemical Society, 2016; COD 4125072). The relaxed volume is 1.0% smaller. In the measured cell, the relaxed fractional coordinates put every atom within 0.02 Å of its measured place."], "notes_on_the_results": {"notes": ["Relaxed BaHgSe₂: space group Pmc2_1, 16 atoms in the primitive cell, 30.46 Å³ per atom, 6.76 g/cm³", "Neighbours: Ba1 has 7 Se (4 at 3.26, 2 at 3.32 and 1 at 3.41 Å). Ba2 has 7 Se at 3.31 to 3.39 Å. Hg1 has 4 Se (1 at 2.56, 2 at 2.63 and 1 at 3.11 Å) [HgSe₄, with angles of 84, 98, 111 and 124°; 1 more Se at 3.49 Å]. Hg2 has 5 Se (2 at 2.45 to 2.46 and 3 at 3.31 to 3.36 Å, the nearest two 167° apart). Se1 has 4 Hg (2 at 2.63 and 2 at 3.31 Å, the nearest two 111° apart) and 2 Ba at 3.34 and 3.41 Å. Se2 and Se4 have 2 Hg (1 at 2.46 to 2.56 and 1 at 3.11 to 3.36 Å) and 4 Ba at 3.26 to 3.39 Å. Se3 has 1 Hg at 2.45 Å and 4 Ba at 3.32 Å. The shortest Hg–Hg distance is 3.97 Å.", "Formation energy: −1.346 eV per atom, from bcc Ba (space group Im-3m), solid Hg (space group R-3m) and trigonal Se (space group P3_121).", "Magnetism: no moments.", "r²SCAN had relaxed the crystal to 31.80 Å³ per atom.", "Band gap (HSEsol): 1.55 eV, indirect, from a point near k = (0.05, 0, 0) to the zone-boundary point k = (0, 0.5, 0). At their nearest, the two edges' k-points lie 0.22 Å⁻¹ apart. The least direct gap is 1.60 eV, at the zone-boundary point k = (0, 0.5, 0). On this structure r²SCAN's gap is 1.22 eV, and its least direct gap is 1.27 eV. Here k is in the reciprocal axes of the conventional cell."]}, "run_times": {"this_calculation": ["r²SCAN single point, 4 runs (16 atoms): from 17 s (18 k-points) to 51 s (96 k-points) on 4 vCPUs (AMD EPYC), summing to 2.6 min.", "r²SCAN relaxation (16 atoms, 24 k-points, 6 steps): 12 s on 16 vCPUs (AMD EPYC).", "HSEsol relaxation (16 atoms, 18 k-points, 5 steps): 25 min on 16 vCPUs (Intel Xeon).", "r²SCAN single point with band energies (16 atoms, 24 k-points, bands at 44 k-points): 25 s on 16 vCPUs (AMD EPYC).", "r²SCAN single point with band energies, 2 runs (16 atoms, 24 k-points): 22 s (bands at 7 k-points) and 23 s (bands at 8 k-points) on 4 vCPUs (AMD EPYC).", "HSEsol single point with band energies (16 atoms, 30 k-points, bands at 2 k-points): 1.7 min on 32 vCPUs (AMD EPYC).", "Together these used 8.0 vCPU-hours."]}}